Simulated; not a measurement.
{"material": "amorphous As₃₂Ge₁₈S₅₀", "family": "infrared chalcogenide glasses", "design": {"base": "S", "second": "Ge", "second_percent": 18, "third": "As", "third_percent": 32, "fourth": null, "fourth_percent": 0}, "nominal_atomic_percent": {"As": 32.0, "Ge": 18.0, "S": 50.0}, "method": "One cell of this glass, which learned potentials quenched from the melt and DFT then relaxed. One cell's values scatter about the glass's. The melts were cooled under a load, which was chosen to bring six trial glasses near their measured densities. So fast a quench leaves more disorder than a real glass has, and the composition may really crystallise or unmix. VASP then calculated the cells in r²SCAN+rVV10 at one k-point, without spin. A cell counts as relaxed if no force is over 0.15 eV/Å. A learned potential proposes how the ions follow a strain or a field, and directions in which it slides are pinned. That can leave one cell's modulus a fifth too high. The moduli are Voigt's averages, an upper bound. Neighbours are counted within 0.4 Å of the sum of their covalent radii but not across four-membered rings, and their means are over the atoms. The mean bond length averages each kind of bond's median. The formation energy is from the elements' crystals and molecules, whose runs had their own cutoff and k-meshes, with no correction. The electrons' responses are plain r²SCAN's. The spectrum is of independent electrons on a finer mesh, with the empty bands raised by HSE06's shift. Tauc's line is fitted where α is 100,000 to 400,000 per cm. The index is at 1550 nm, from that spectrum alone. The index leaves out the defects' absorption, below the Tauc gap or under 0.25 eV in r²SCAN. A nearly gapless cell's index can be a fifth from the others'.", "check_against_measurements": {"summary": "Against measurements on chalcogenide films and glasses, this method's mean error, and its root-mean-square error in a change, were: density 3% low and 4% (32 cases, and 1 with no value); Young's modulus 14% low and 20% (32 cases); index 7% high and 11% (18 cases); dielectric constant κ 4% high and 24% (8 cases, and 2 with no value); Tauc gap 22% low and 29% (27 cases). Over amorphous materials of all sorts, they were 1% high and 2% for 50 bond lengths, and 1% high and 13% for 53 coordination numbers. Between like materials the Tauc gap did no better than predicting no change. There were too few cases to judge dielectric constant κ. No formation energy or thermal conductivity was compared.", "properties": {"density": {"bar": "met", "least_change_taken_as_resolved": "10%"}, "Young's modulus": {"bar": "missed, with an error in a change of 20%, against a bar of 13% and 44% for predicting no change", "least_change_taken_as_resolved": "22%"}, "refractive index": {"bar": "missed, with an error in a change of 11%, against a bar of 3.5% and 22% for predicting no change", "least_change_taken_as_resolved": "13%"}, "mean bond length": {"bar": "missed, with an error in a change of 2.7% among films, against a bar of 2% and 22% for predicting no change", "least_change_taken_as_resolved": "4%"}, "mean coordination number": {"bar": "missed, with an error in a change of 13% (15% among films), against a bar of 10% and 69% for predicting no change", "least_change_taken_as_resolved": "17%"}}, "failed": {"Tauc gap, between like materials": "an error in a change of 29%, against a bar of 9% and 24% for predicting no change"}}, "atoms_in_the_cell": {"As": 32, "Ge": 18, "S": 50}, "density_g_per_cm3": 3.308, "youngs_modulus_gpa": 23.719, "mean_coordination": 2.68, "mean_bond_length_angstrom": 2.315, "formation_energy_ev_per_atom": -0.142, "bulk_modulus_gpa": 15.404, "shear_modulus_gpa": 9.538, "failures": [], "structure_from_the_learned_potential": {"cubic_cell_side_angstrom": 13.68, "positions_angstrom": {"As": [[0.384, 10.632, 5.105], [8.732, 2.863, 13.398], [4.01, 2.216, 5.026], [11.908, 1.448, 4.473], [12.344, 4.111, 8.858], [9.732, 13.35, 2.114], [10.48, 0.225, 8.547], [6.4, 2.942, 12.497], [9.921, 3.214, 8.889], [6.45, 10.348, 7.967], [6.441, 8.038, 10.534], [8.477, 11.716, 10.363], [6.929, 12.455, 12.149], [9.741, 1.472, 10.635], [9.768, 1.83, 6.754], [8.277, 9.405, 9.45], [5.034, 10.9, 12.358], [3.512, 13.486, 5.295], [8.219, 0.106, 7.592], [9.208, 5.23, 12.722], [11.527, 3.564, 3.136], [8.837, 0.166, 4.34], [1.956, 12.739, 8.1], [6.5, 0.43, 3.526], [7.341, 7.086, 6.908], [11.833, 2.145, 1.061], [2.519, 10.176, 3.651], [6.05, 8.717, 12.927], [2.929, 5.4, 10.157], [12.146, 0.066, 2.408], [8.628, 11.971, 5.931], [1.54, 5.853, 8.065]], "Ge": [[10.809, 9.686, 5.009], [0.831, 12.196, 11.434], [1.01, 1.479, 12.905], [3.622, 7.568, 1.445], [1.254, 2.929, 10.881], [2.677, 12.145, 0.673], [9.791, 10.933, 2.066], [13.627, 8.997, 10.488], [10.034, 10.049, 13.006], [7.217, 1.654, 10.554], [6.867, 4.755, 9.39], [10.769, 9.589, 8.29], [0.465, 3.712, 5.672], [2.043, 9.05, 7.812], [11.56, 7.148, 11.613], [8.398, 4.162, 1.752], [2.781, 4.567, 3.196], [5.914, 6.03, 3.528]], "S": [[2.978, 5.446, 1.178], [0.326, 2.754, 0.915], [6.246, 2.153, 4.941], [13.123, 13.64, 12.426], [13.367, 2.18, 9.399], [12.666, 9.454, 3.803], [5.037, 9.497, 9.55], [1.774, 8.581, 2.244], [9.085, 9.539, 3.644], [3.307, 2.433, 2.884], [2.498, 13.134, 10.282], [5.869, 13.567, 10.46], [11.435, 5.011, 12.137], [5.479, 12.488, 4.765], [9.052, 5.313, 9.262], [9.581, 8.071, 12.049], [10.355, 8.157, 6.542], [6.141, 4.97, 11.509], [3.301, 3.147, 10.053], [3.941, 7.885, 12.922], [9.323, 3.221, 3.547], [2.112, 3.911, 7.119], [10.405, 11.598, 11.493], [12.09, 7.673, 9.426], [2.968, 0.518, 13.494], [8.213, 10.463, 0.517], [6.22, 4.502, 1.934], [5.462, 8.04, 2.628], [1.725, 12.121, 2.683], [6.575, 2.692, 8.686], [10.91, 11.697, 6.02], [0.709, 5.06, 3.903], [7.699, 6.13, 4.856], [3.19, 10.885, 7.408], [0.421, 1.566, 5.039], [3.721, 0.315, 7.527], [2.018, 8.511, 10.011], [1.56, 10.778, 12.96], [6.217, 8.903, 6.239], [11.559, 10.136, 0.913], [5.657, 5.857, 7.903], [0.027, 9.207, 6.89], [1.001, 5.097, 11.378], [2.964, 7.28, 6.919], [13.228, 8.282, 12.555], [4.175, 5.394, 4.733], [4.727, 11.356, 0.916], [12.16, 4.249, 6.567], [9.509, 5.987, 1.177], [13.281, 11.114, 9.913]]}}, "structure_relaxed_by_dft": {"cubic_cell_side_angstrom": 13.863, "positions_angstrom": {"As": [[0.523, 10.78, 5.193], [9.04, 3.029, 13.485], [3.902, 2.21, 5.056], [12.026, 1.783, 4.779], [12.453, 4.271, 8.969], [9.88, 13.843, 2.377], [10.382, 0.142, 8.173], [6.726, 2.842, 12.543], [10.05, 3.472, 8.585], [6.564, 10.132, 8.262], [6.351, 8.059, 10.913], [8.467, 11.583, 10.468], [7.1, 12.652, 12.267], [9.982, 1.587, 10.194], [8.959, 1.227, 6.327], [8.307, 9.173, 9.816], [5.112, 11.187, 12.514], [3.446, 13.639, 5.318], [8.09, 13.307, 7.794], [9.353, 5.447, 12.966], [11.694, 3.695, 3.134], [8.707, 13.41, 4.5], [2.02, 12.855, 8.196], [6.519, 0.504, 3.677], [7.557, 7.023, 6.971], [12.061, 2.046, 1.226], [2.644, 10.404, 3.65], [6.108, 9.015, 13.197], [2.919, 5.465, 10.417], [12.299, 0.182, 2.881], [8.754, 11.251, 6.58], [1.657, 5.991, 8.251]], "Ge": [[11.062, 9.802, 4.894], [0.863, 12.386, 11.499], [0.942, 1.505, 12.998], [3.765, 7.643, 1.568], [1.164, 2.985, 10.989], [2.687, 12.398, 0.6], [10.027, 11.419, 2.009], [13.721, 9.162, 10.594], [10.284, 10.4, 13.147], [7.475, 1.652, 10.478], [7.013, 4.743, 9.555], [10.65, 10.163, 8.047], [0.564, 3.887, 5.842], [2.116, 9.163, 7.932], [11.723, 7.409, 11.86], [8.537, 4.144, 1.753], [2.818, 4.635, 3.232], [6.023, 5.916, 3.581]], "S": [[3.055, 5.545, 1.222], [0.302, 2.785, 0.856], [6.144, 2.156, 5.156], [13.292, 13.803, 12.497], [13.454, 2.299, 9.456], [12.984, 9.759, 3.76], [4.993, 9.459, 9.757], [1.937, 8.643, 2.445], [9.424, 9.769, 3.418], [3.3, 2.474, 2.893], [2.53, 13.373, 10.36], [6.051, 13.774, 10.57], [11.588, 5.277, 12.453], [5.414, 12.691, 4.797], [9.197, 5.246, 9.755], [9.771, 8.299, 12.522], [10.662, 8.34, 6.474], [6.194, 4.846, 11.661], [3.28, 3.213, 10.311], [3.999, 8.158, 13.262], [9.505, 3.184, 3.528], [2.236, 4.056, 7.279], [10.507, 11.685, 11.366], [12.152, 7.846, 9.691], [2.932, 0.581, 13.562], [8.452, 10.908, 0.448], [6.335, 4.3, 2.054], [5.698, 7.949, 2.651], [1.703, 12.264, 2.599], [6.638, 2.738, 8.709], [11.009, 11.736, 6.106], [0.764, 5.138, 3.98], [7.792, 5.994, 4.935], [3.313, 11.001, 7.612], [0.397, 1.741, 5.24], [3.733, 0.286, 7.548], [1.936, 8.621, 10.133], [1.671, 10.995, 13.028], [6.359, 8.82, 6.408], [11.84, 10.805, 0.805], [5.857, 6.017, 8.152], [0.191, 9.197, 6.823], [0.923, 5.16, 11.505], [3.158, 7.372, 7.181], [13.407, 8.587, 12.729], [4.215, 5.446, 4.781], [4.79, 11.717, 0.86], [12.468, 4.561, 6.659], [9.492, 6.095, 1.304], [13.483, 11.303, 9.979]]}}, "run_times": ["melt and quench on a learned NEP in LAMMPS, and an anneal on PET-MAD-S 1.6, 6 runs (100 atoms): 1,018 to 1,193 s each on 4 vCPUs (AMD EPYC).", "r²SCAN+rVV10 relaxation in VASP, 6 runs (100 atoms): 569 to 2,334 s each on 16 vCPUs (AMD EPYC).", "r²SCAN response to a field in VASP, with no result, 3 runs: 80 to 100 s each on 16 vCPUs (AMD EPYC, Intel Xeon).", "r²SCAN+rVV10 elastic constants in VASP, 6 runs (100 atoms): 814 to 1,775 s each on 16 vCPUs (AMD EPYC, Intel Xeon).", "HSE06 levels in VASP, 4 runs (100 atoms): 149 to 908 s each on 16 vCPUs (AMD EPYC, Intel Xeon).", "r²SCAN optical spectrum in VASP, 4 runs (100 atoms): 502 to 984 s each on 16 vCPUs (AMD EPYC, Intel Xeon).", "r²SCAN response to a field in VASP (100 atoms): 2,438 s on 16 vCPUs (AMD EPYC).", "r²SCAN+rVV10 force constants in VASP (100 atoms): 824 s on 16 vCPUs (AMD EPYC)."]}